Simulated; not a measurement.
{"formula": "Mg7In5", "space_group": "C2/m", "property": "Bader charges", "method": {"name": "r²SCAN, with Bader's analysis of the density", "program": "our DFT code", "known_error": "In our tests on over 100 crystals, our DFT code's and VASP's mean charges of an element differed by 0.01 e in the median, and by about 0.3 e at most, in perchlorates, where our DFT code's match a calculation with all the electrons."}, "notes": ["Sites are numbered by element in the order of the structure's list, and are given only where an element's atoms differ by 0.05 e or more.", "A Bader charge is not an oxidation state: in a salt it's usually smaller, and in an alloy it also counts how the atoms share the space.", "Our own script averages the atoms' charges, and gives any maximum of the density on a bond between two like atoms of a non-metal or metalloid to those atoms.", "Electrons between the atoms, as in an electride, count as an atom's unless the density has a maximum there."], "values": {"mean_charges_e": {"Mg": 1.26, "In": -1.76}, "charges_of_unlike_sites_e": {"Mg1": 1.33, "Mg2": 1.27, "Mg3": 1.25, "Mg4": 1.21, "In1": -2.2, "In2": -1.98, "In3": -1.32}, "mean_basin_volumes_Å3": {"Mg": 10.0, "In": 41.4}}, "structure": {"cell": {"a": 15.827, "b": 3.357, "c": 11.834, "beta": 118.24}, "sites": [["Mg", "2a", 0, 0, 0], ["Mg", "4i", 0.1455, 0, 0.7522], ["Mg", "4i", 0.1664, 0, 0.5038], ["Mg", "4i", 0.4729, 0, 0.7469], ["In", "2d", 0, 0.5, 0.5], ["In", "4i", 0.191, 0, 0.2576], ["In", "4i", 0.3383, 0, 0.0088]], "relaxed_in": "r²SCAN", "starting_structure": "a calculated one from the Alexandria database"}, "ground_state": {"method": "r²SCAN", "program": "our DFT code", "energy_above_hull_meV_per_atom": 46, "magnetic_order": "none"}, "run_times": {"this_property": ["Our DFT code, r²SCAN single point with Bader charges (12 atoms, 400 k-points): 17 s on 16 vCPUs (AMD EPYC)."]}}